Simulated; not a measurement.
{"formula": "CaY2P", "space_group": "R-3m", "property": "orbital make-up of the electronic states", "method": {"name": "r²SCAN+rVV10, with Löwdin's projections of the states", "program": "our DFT code", "known_error": "In our tests on 61 crystals, our DFT code and VASP agreed within 0.05 eV on a centre and 1 point on a share nine times in ten, but another choice of orbitals often changes a share by 10 to 60% of itself, and typically moves a centre by 0.1 eV, or by 0.3 for an early metal's d and 0.7 for a metal's p."}, "notes": ["Our DFT code projects the states on free atoms' orbitals, made orthogonal by Löwdin's method, and our own script averages over energy, so counts and shares are approximate."], "caution": "The crystal's structure or ground state is in some doubt; see the notes after the results.", "structure": {"cell": {"a": 3.909, "c": 28.638}, "sites": [["Ca", "3a", 0, 0, 0], ["Y", "6c", 0, 0, 0.2214], ["P", "3b", 0, 0, 0.5]], "relaxed_in": "r²SCAN+rVV10", "starting_structure": "a calculated one from the Alexandria database"}, "values": {"filled_shells": null, "shares_at_the_fermi_level_percent": null}, "ground_state": {"method": "r²SCAN+rVV10", "program": "our DFT code", "energy_above_hull_meV_per_atom": 68, "magnetic_order": "antiferromagnetic"}, "notes_on_the_results": {"notes": ["A run for this analysis departs from the ground state's: the energy differs by over 25 meV per atom. So one of the two isn't converged, or they are in different states. For that reason its figures, which follow, don't count as the crystal's values. Filled states per atom, of the shells that this analysis covers, with their centre, and in brackets their mean energies around the 10% and the 90% mark: Y 4d, 2.1 electrons at −1.77 eV (−6.23 to −0.14); P 3p, 3.9 electrons at −3.12 eV (−4.15 to −2.10). Energies are from the Fermi level, and states are counted down to −17 eV. A shell may have gaps between its marks, and a little weight in a distant band can pull either one far out. The d shell of Y is wide enough to take in part of its neighbours' states, so its count can be too high.", "A run for this analysis departs from the ground state's: the energy differs by over 25 meV per atom. So one of the two isn't converged, or they are in different states. For that reason its figures, which follow, don't count as the crystal's values. States at the Fermi level, per eV and per atom of each element: Ca 3d 0.477, Y 4d 0.971 and P 3p 0.058. So the states there are 17% Ca 3d, 69% Y 4d, 2% P 3p and 12% in other orbitals. The d shells of Ca and Y are wide enough to take in part of their neighbours' states, so their shares can be too high. All the states, of both spins, per eV and atom: 0.705 at the Fermi level. Below it they average 1.127 over 0.3 eV and 0.655 over 1.5 eV, and above it 0.688 and 0.910. Within 1.5 eV of the Fermi level, and averaged over about 0.1 eV, that density is highest (1.30) at −0.15 eV. It is lowest (0.22) at the lower end of that range.", "The remaining notes are on the crystal's structure and ground state.", "Only some starts reach its moments, and DFT often gives such a metal moments that the real one lacks, so this one's may not be real."]}, "run_times": {"this_property": ["Our DFT code, r²SCAN+rVV10 single point with density of states, 8 runs (4 atoms, 20×20×20 k-mesh for the density of states, spin-polarised): from 88 s (11×11×11 k-mesh) to 3.6 min (16×16×16 k-mesh) on 16 vCPUs (Intel Xeon), summing to 22 min.", "Of these, the runs added for the analysis of the shells (methods run: r²SCAN+rVV10) used 3.0 vCPU-hours.", "Of these, the runs added for the analysis of the Fermi level (methods run: r²SCAN+rVV10) used 2.9 vCPU-hours.", "A calculation may also rest on runs that weren't added for it."]}}